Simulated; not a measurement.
{"formula": "Sc2Ni", "space_group": "Fd-3m", "property": "relaxed structure and formation energy", "method": {"name": "r²SCAN", "program": "dft", "known_error": "On alloys and other crystals with few anions or none in our tests, it missed measured formation enthalpies by 0.05 eV per atom and volumes by 1.5% on average. Its competing phases and elements may have used one too. Put on one zero, their energies agreed within 0.13 meV per atom in nine of ten, but about one magnetic run in fifty ended in another state."}, "notes": ["A learned potential took the relaxation's first steps, and DFT finished it. No distortion of lower symmetry was looked for, except any that an order of spins or orbitals brings, so the crystal may be unstable against one.", "The hull is built from a list of measured and predicted phases of these elements, in the same method. Most of those were relaxed by a learned potential and then loosely by DFT, which in a few left the potential's cell as it was.", "In our tests the cohesive energies of 22 transition metals missed by 0.4 eV per atom on average, and a compound carries its elements' errors in proportion.", "The states at the Fermi level are averaged over about 0.1 eV.", "A label such as Sc1 counts that element's sites, in the structure's order.", "A real form can lie above another if it is made at high pressure or temperature. DFT can also misrank two forms, as r²SCAN puts rutile above anatase, and hcp Co above bcc."], "values": {"formation_energy_eV_per_atom": -0.321, "energy_above_hull_meV_per_atom": 16, "cohesive_energy_eV_per_atom": 4.56, "band_gap_eV": 0.0, "states_at_fermi_level_per_eV_per_atom": 0.83, "unenhanced_sommerfeld_coefficient_mJ_per_K2_per_mol_of_atoms": 1.97, "density_g_per_cm3": 4.5, "volume_Å3_per_atom": 18.29, "magnetic_order": "none", "dimensions_of_bonding": 3, "is_polar": false, "nearest_neighbours_Å": {"Sc–Ni": 2.62}, "neighbours": {"Sc1": "6 Ni at 2.62 Å and 6 Sc at 3.12 Å [icosahedron]", "Sc2": "4 Ni (2 at 2.83 and 2 at 3.12 Å) and 10 Sc (2 at 3.12, 4 at 3.17 and 4 at 3.21 Å)", "Ni": "9 Sc (3 at 2.62, 3 at 2.83 and 3 at 3.12 Å) and 3 Ni at 2.89 Å [icosahedron]"}, "lowest_mixture_of_other_formulas": [{"formula": "Sc3Ni", "space_group": "Pnma", "share_of_atoms": 0.667, "formation_energy_eV_per_atom": -0.257, "structure_is_by_analogy": true}, {"formula": "ScNi", "space_group": "Pm-3m", "share_of_atoms": 0.333, "formation_energy_eV_per_atom": -0.466, "structure_is_from": "the Materials Project"}], "energy_above_that_mixture_meV_per_atom": 5}, "measured": ["Measured: Sommerfeld coefficient 4.8 mJ/(K²·mol of atoms) (fcc).", "Measured: band gap 0 eV (fcc, a metal, no gap)."], "structure": {"origin_choice": 2, "cell": {"a": 12.063}, "sites": [["Sc", "16c", 0, 0, 0], ["Sc", "48f", 0.4389, 0.125, 0.125], ["Ni", "32e", 0.2097, 0.2097, 0.2097]], "relaxed_in": "r²SCAN", "before_relaxation": {"source": "a calculated one from the Materials Project", "space_group": "Fd-3m", "origin_choice": 2, "cell": {"a": 12.079}, "sites": [["Sc", "16c", 0, 0, 0], ["Sc", "48f", 0.439, 0.125, 0.125], ["Ni", "32e", 0.2105, 0.2105, 0.2105]]}}, "notes_on_the_results": {"notes": ["The formation energy is relative to hcp Sc (ferromagnetic in r²SCAN, unlike the real metal; the moments lower it by about 40 meV per atom) and ferromagnetic fcc Ni.", "The crystal lies 16 meV per atom above another structure of this formula, one built by analogy with a form of Sc₂Pt, in space group Pnma. That structure has a formation energy of −0.337 eV per atom and 18.7 Å³ per atom, and is listed with 12 atoms in its primitive cell. On its own mesh of k-points, that structure's gap is zero in r²SCAN.", "The relaxed crystal is itself among the listed phases, one from the Materials Project, and the Materials Project or the COD lists a sample in its space group.", "No lower state came from starting with parallel or opposed spins."]}, "run_times": {"relaxation_and_ground_state": ["The learned potential PET-OMat, first guess at the structure, which DFT may not use (24 atoms): 12 s on 4 vCPUs (AMD EPYC).", "r²SCAN single point, 4 runs (24 atoms): from 21 s (5×5×5 k-mesh, light settings) to 47 s (6×6×6 k-mesh) on 4 vCPUs (AMD EPYC), summing to 2.0 min.", "r²SCAN single point, 13 runs (spin-polarised, light settings): from 10 s (24 atoms, 5×5×5 k-mesh) to 94 s (48 atoms, 64 k-points) on 16 vCPUs (AMD EPYC), summing to 8.0 min.", "r²SCAN relaxation (24 atoms, 5×5×5 k-mesh, 4 steps): 14 s on 16 vCPUs (AMD EPYC).", "r²SCAN single point with band energies (24 atoms, 5×5×5 k-mesh, bands at 29 k-points): 11 s on 16 vCPUs (AMD EPYC).", "Together these used 2.4 vCPU-hours."]}}